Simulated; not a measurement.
{"formula": "Cs2AgLaI6", "space_group": "P-3m1", "property": "electric field gradients and quadrupole couplings", "method": {"name": "r²SCAN+rVV10", "program": "dft", "known_error": "In our tests on 74 crystals, 83 quadrupole couplings of various elements lay typically 10% from the measured ones, and within 25% four times in five, though small ones can be far off."}, "notes": ["The gradients are for atoms at rest. Vzz is the tensor's principal value of largest size. A coupling is the size of eQVzz/h, for the isotope's tabulated quadrupole moment Q (Stone, IAEA, INDC(NDS)-0833, 2021).", "Spin–orbit coupling is left out, which can move the gradients at and beside I. In our tests it moved some heavy elements' by next to nothing, and Bi's in Bi₂Se₃ by over half.", "The remaining notes are on the crystal's structure and ground state.", "r²SCAN+rVV10 puts Cu's and Ag's filled d levels too high, so such a compound's gap is typically 1 to 2 eV too narrow, and can close."], "caution": "Some of these results are doubtful; see the notes after them.", "values": {"sites": {"Cs": {"Vzz_1e21_V_per_m2": 0.68, "asymmetry": 0.0, "isotope": "133Cs", "quadrupole_coupling_size_MHz": 0.057, "highest_NQR_line_MHz": 0.012}, "Ag": {"Vzz_1e21_V_per_m2": 2.56, "asymmetry": 0.0}, "La": {"Vzz_1e21_V_per_m2": -2.12, "asymmetry": 0.0, "isotope": "139La", "quadrupole_coupling_size_MHz": 10.5, "highest_NQR_line_MHz": 2.26}, "I": {"Vzz_1e21_V_per_m2": 9.55, "asymmetry": 0.87, "Vzz_axis": "at 13° to its shortest bond (to Ag)", "isotope": "127I", "quadrupole_coupling_size_MHz": 159, "highest_NQR_line_MHz": 42.9}}}, "structure": {"cell": {"a": 8.431, "c": 7.103}, "sites": [["Cs", "2d", "1/3", "2/3", 0.2501], ["Ag", "1a", 0, 0, 0], ["La", "1b", 0, 0, 0.5], ["I", "6i", 0.1739, 0.8261, 0.76]], "relaxed_in": "r²SCAN+rVV10", "starting_structure": "a calculated one from the Alexandria database"}, "ground_state": {"method": "r²SCAN+rVV10", "program": "dft", "energy_above_hull_meV_per_atom": 6, "magnetic_order": "none"}, "notes_on_the_results": {"notes": ["By Löwdin's projections, I's p orbital along the axis of Vzz holds 1.76 electrons, and the two across it 1.80 each on average. These counts move charge from anions to cations, so they compare only between sites with like neighbours, and to about 0.03 electron. In our tests an imbalance of under 0.2 electron followed the gradient poorly.", "Where the asymmetry is near 1, Vzz's sign and axis say little."]}, "run_times": {"this_property": ["r²SCAN+rVV10 single point with electric field gradients (10 atoms, 150 k-points): 49 s on 4 vCPUs (Intel Xeon).", "r²SCAN+rVV10 single point (10 atoms, 150 k-points): 80 s on 4 vCPUs (Intel Xeon).", "Together these used 8.6 vCPU-minutes."]}}